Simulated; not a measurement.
{"formula": "HfNb2Au", "space_group": "P4mm", "property": "orbital make-up of the electronic states", "method": {"name": "r²SCAN, with Löwdin's projections of the states", "program": "our DFT code", "known_error": "In our tests on 61 crystals, our DFT code and VASP agreed within 0.05 eV on a centre and 1 point on a share nine times in ten, but another choice of orbitals often changes a share by 10 to 60% of itself, and typically moves a centre by 0.1 eV, or by 0.3 for an early metal's d and 0.7 for a metal's p."}, "notes": ["Our DFT code projects the states on free atoms' orbitals, made orthogonal by Löwdin's method, and our own script averages over energy, so counts and shares are approximate.", "A shell's centre is the mean energy of the middle 80% of its filled states, over all its element's atoms, and its marks are the means around their 10% and 90% points. Its count includes its share of the bonds, so a formally empty shell has one too.", "Energies are from the Fermi level, and states are counted down to −12 eV, or −17 for Hf 5d and Nb 4d. A shell may have gaps between its marks, so its centre is a mean and needn't be a level. Weight in a distant band can pull a mark far out, and the centre too.", "Densities of states are of both spins, and are converged to about 5%, except beside narrow peaks and in dips. Those at the Fermi level are averaged over about 0.1 eV, so beside a steep edge they take in its tail.", "The rest of the states lies in shells that aren't named, such as most elements' outer s, or in no orbital, as between the atoms. Most metals' empty p shells aren't projected on, so their neighbours' counts and shares take in part of that weight.", "These states are calculated without spin–orbit coupling, which would split Au 5d and Hf 5d."], "values": {"filled_shells": {"Hf 5d": {"electrons_per_atom": 3.0, "centre_eV": -2.04, "lower_mark_eV": -5.6, "upper_mark_eV": -0.3}, "Nb 4d": {"electrons_per_atom": 4.3, "centre_eV": -1.68, "lower_mark_eV": -4.2, "upper_mark_eV": -0.4}, "Au 5d": {"electrons_per_atom": 9.5, "centre_eV": -5.39, "lower_mark_eV": -6.1, "upper_mark_eV": -3.7}}, "states_at_the_fermi_level_per_eV_per_atom": 0.83, "mean_states_per_eV_per_atom_in_ranges_from_the_fermi_level": {"−1.5 to 0 eV": 1.08, "−0.3 to 0 eV": 0.86, "0 to 0.3 eV": 0.81, "0 to 1.5 eV": 0.69}, "shares_at_the_fermi_level_percent": {"Nb 4d": 55, "Hf 5d": 23, "Au 5d": 5, "the rest": 16}, "states_at_the_fermi_level_per_eV_per_atom_of_its_element": {"Hf 5d": 0.78, "Nb 4d": 0.92, "Au 5d": 0.16}}, "structure": {"cell": {"a": 3.417, "c": 6.39}, "sites": [["Hf", "1a", 0, 0, 0], ["Nb", "1a", 0, 0, 0.4828], ["Nb", "1b", 0.5, 0.5, 0.2621], ["Au", "1b", 0.5, 0.5, 0.7485]], "relaxed_in": "r²SCAN", "starting_structure": "a calculated one from the Alexandria database"}, "ground_state": {"method": "r²SCAN", "program": "our DFT code", "energy_above_hull_meV_per_atom": 95, "magnetic_order": "none"}, "notes_on_the_results": {"notes": ["Within 1.5 eV of the Fermi level the density of states, per eV and atom and averaged over about 0.1 eV, is highest (1.47) at −1.05 eV. It stays above half of that from −2.12 to +0.72 eV, which reaches beyond those 1.5 eV. Within 1.5 eV of the Fermi level it is lowest (0.31) at +0.90 eV."]}, "run_times": {"this_property": ["Our DFT code, r²SCAN single point with density of states (4 atoms, 600 k-points, 3,971-point k-mesh for the density of states): 41 s on 4 vCPUs (AMD EPYC)."]}}